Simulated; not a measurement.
{"formula": "Ag2CdSnTe4", "space_group": "I-42m", "property": "surface energy and band edges", "of": {"face": "(1 0 1)", "termination": "half a plane of Cd, with Te at 0.72 Å beneath it as cut"}, "method": {"name": "r²SCAN+rVV10 on a slab", "program": "dft"}, "notes": ["The cut leaves half of one plane on each side, and a face that ends in a whole plane can have very different values.", "The cut breaks 4.3 Ag–Te (2.76 Å) and 4.3 Cd–Te (2.85 Å) bonds per nm², for the two new faces together.", "The slab is bare and stoichiometric. A learned potential (PET-OMat) chose its cut and starting positions, from which r²SCAN+rVV10 relaxed it.", "The values leave out spin–orbit coupling.", "The remaining notes are on the crystal's structure and ground state.", "r²SCAN+rVV10 puts Cu's and Ag's filled d levels too high, so such a compound's gap is typically 0.6 to 1.1 eV too narrow, and can close.", "With spin–orbit coupling a gap in r²SCAN+rVV10 is usually too narrow, so it needn't be nearer the real one than the gap without."], "caution": "Some of these results are doubtful; see the notes after them.", "values": {"surface_energy_J_per_m2": null, "ionisation_energy_eV": null, "electron_affinity_eV": null}, "structure": {"cell": {"a": 6.414, "c": 12.947}, "sites": [["Ag", "4d", 0, 0.5, 0.25], ["Cd", "2a", 0, 0, 0], ["Sn", "2b", 0, 0, 0.5], ["Te", "8i", 0.2458, 0.2458, 0.3713]], "relaxed_in": "r²SCAN+rVV10", "starting_structure": "a calculated one, made by putting other elements into a structure from the Materials Project or the Crystallography Open Database and relaxing it with the learned potential PET-OMat", "slab": {"atoms": 48, "thickness_A": 17.2, "surface_cell": {"a": 6.41, "b": 14.45, "gamma": 90.0}}}, "ground_state": {"method": "r²SCAN+rVV10", "program": "dft", "energy_above_hull_meV_per_atom": 26, "magnetic_order": "none"}, "notes_on_the_results": {"notes": ["More than 3.5 Å below the face, neighbouring atoms move 0.6 Å against each other as the slab relaxes, so it may no longer be a piece of this crystal. So its figures are unreliable, and none is given as a value."], "on_the_method": {"known_error": "None applies, since it gives no value."}}, "run_times": {"this_property": ["The learned potential PET-OMat, first guess at the structure, which DFT may not use (8 atoms): 13 s on 4 vCPUs (Intel Xeon).", "The learned potential PET-OMat, screening and relaxations of candidate slabs, 3 runs (at most 128 atoms): from 27 s (1 face) to 3.2 min (13 faces) on 16 vCPUs, summing to 4.8 min.", "r²SCAN+rVV10 relaxation in a fixed cell (16 atoms, 16 k-points, cell with vacuum, 5 steps): 1.7 min on 4 vCPUs (Intel Xeon).", "r²SCAN+rVV10 relaxation in a fixed cell, 6 runs (cell with vacuum): from 45 s (24 atoms, 16 k-points, 6 steps) to 3.0 min (48 atoms, 8 k-points, 8 steps) on 16 vCPUs (AMD EPYC), summing to 10 min.", "r²SCAN+rVV10 single point, 5 runs: from 20 s (8 atoms, 128 k-points) to 53 s (16 atoms, 60 k-points) on 4 vCPUs, summing to 2.6 min.", "r²SCAN+rVV10 single point, 9 runs: from 21 s (24 atoms, 9 k-points, cell with vacuum) to 2.4 min (40 atoms, 49 k-points, cell with vacuum) on 16 vCPUs (AMD EPYC), summing to 10 min.", "r²SCAN+rVV10 single point with band energies (24 atoms, 25 k-points, bands at 16 k-points, cell with vacuum): 50 s on 16 vCPUs (AMD EPYC).", "r²SCAN+rVV10 single point with band energies (8 atoms, 75 k-points, bands at 1 k-point): 12 s on 4 vCPUs (AMD EPYC).", "HSE06 single point with band energies, 2 runs (8 atoms, 75 k-points): 36 s (bands at 3 k-points) and 47 s (bands at 1 k-point) on 16 vCPUs (AMD EPYC).", "HSE06 single point, 3 runs: from 58 s (8 atoms, 75 k-points) to 21 min (24 atoms, 9 k-points, cell with vacuum) on 16 vCPUs (AMD EPYC), summing to 26 min.", "Together these used 15 vCPU-hours.", "These runs were for 4 cuts of its faces together."]}}